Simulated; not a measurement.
{"formula": "V2RuPt", "space_group": "C2/m", "property": "Mössbauer parameters", "of": {"nucleus": "99Ru"}, "method": {"name": "r²SCAN", "program": "dft", "known_error": "In our tests its isomer shifts missed 11 measured ones by 0.06 mm/s on average, of a range of 1.9."}, "notes": ["The parameters are for atoms at rest. Velocities are for the γ ray of 89.4 keV. The coupling is eQVzz, for the excited level's tabulated quadrupole moment Q of +231 mb (Stone, IAEA, INDC(NDS)-0833, 2021).", "The hyperfine field rests on the calculated magnetic order, leaves out its orbital and dipolar parts, which can be as large, and isn't given as a value. In our tests on two oxides, with parallel spins, it was 0.9 and 2.9 times the measured one.", "The isomer shift is against Ru metal, from the density at the nucleus by a straight line that is fitted to the measured shifts of 11 sites. Four of those are complex ions, which we calculated in salts of our own choice. We haven't compared this nucleus's calculated couplings with measured ones.", "Spin–orbit coupling is left out, which can move the gradients at and beside Pt. In our tests it moved some heavy elements' by next to nothing, and Bi's in Bi₂Se₃ by over half.", "The gradients are those of the magnetic state, whose order, uneven filling of the orbitals or slight distortion can give a site a gradient or an asymmetry that the structure's symmetry forbids."], "caution": "The crystal's structure or ground state is in some doubt; see the notes after the results.", "structure": {"cell": {"a": 8.889, "b": 5.648, "c": 4.416, "beta": 98.21}, "sites": [["V", "8j", 0.1001, 0.2412, 0.2045], ["Ru", "4i", 0.1417, 0, 0.7222], ["Pt", "4i", 0.3572, 0, 0.289]], "relaxed_in": "r²SCAN", "starting_structure": "a calculated one from the Alexandria database"}, "values": {"sites": {"Ru": {"isomer_shift_mm_per_s": -0.01, "quadrupole_coupling_mm_per_s": -0.17, "Vzz_1e21_V_per_m2": -2.17, "asymmetry": 0.29, "Vzz_axis": "towards a neighbouring Pt", "contact_hyperfine_field_T": null}}}, "ground_state": {"method": "r²SCAN", "program": "dft", "energy_above_hull_meV_per_atom": 39, "magnetic_order": "antiferromagnetic", "kind_of_order_is_decided_in_this_method": false}, "notes_on_the_results": {"notes": ["At Ru the calculation gives a contact hyperfine field of size 0.5 T.", "By Löwdin's projections, Ru's d orbitals hold 7.39 electrons, and dxy + dx²−y² − (dxz + dyz)/2 − dz² is 0.00, with z along the axis of Vzz. These counts move charge from anions to cations, so they compare only between sites with like neighbours, and to about 0.03 electron. A positive imbalance makes Vzz more positive, but uneven p orbitals, which aren't counted, often outweigh it.", "The remaining notes are on the crystal's structure and ground state.", "The magnetic order is undecided, since the lowest states are too close to rank with confidence. DFT often gives a metal weak moments that the real one lacks, so this one's may not be real."]}, "run_times": {"this_property": ["r²SCAN single point with electric field gradients, 2 runs (16 atoms, spin-polarised): 1.9 min (420 k-points) and 3.3 min (864 k-points) on 16 vCPUs (AMD EPYC).", "r²SCAN single point (16 atoms, 432 k-points, spin-polarised): 2.4 min on 16 vCPUs (AMD EPYC).", "Together these used 2.0 vCPU-hours."]}}